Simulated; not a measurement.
{"formula": "Bi12TiO20", "space_group": "I23", "property": "point defect", "of": {"defect": "F on O's site", "site": ["O", "8c", 0.1932, 0.1932, 0.1932]}, "method": {"name": "r²SCAN supercell at one k-point, searched from several starting structures in PBEsol, corrected for its size, and set against HSE06's band edges", "program": "VASP 6.6.1, with our DFT code for the band edges and the permittivity, and pydefect 0.10.1 for the correction", "known_error": "Twenty donors' levels were 0.15 eV from measured ones on average, but the seven deeper than 0.1 eV were 0.4 off and the worst 1.4; formation energies were 0.5 eV off for Schottky and Frenkel pairs, nearly all in halides, and a like calculation of neutral oxygen vacancies was 0.8 eV off."}, "notes": ["Charges from +1 to −1 were calculated, in a supercell of 66 atoms whose images lie 10.2 Å apart. There, at one mean-value k-point, away from Γ, VASP relaxed 13 defect structures with PBEsol, and then, with r²SCAN, the best at each charge that the defect held. A relaxation stops, often at its first step in the second functional, once it is predicted to gain under 4 meV more in the first or 8 meV in the second, and that gain is counted. One that runs out of steps may have up to 50 meV left. The size correction (after Kumagai and Oba) uses a static permittivity of 42. Of three sites it is on the one that is lowest at a charge of +1, by 0.11 and 0.15 eV in PBEsol. Its other charges were started only there, and on another site its levels may differ.", "Only the nearest neighbours are listed, so longer bonds may be left out. In such a compound of Bi and Ti, HSE06's gap may be too wide as well as too narrow, and the levels' depths err with it. The edges' error also passes into the formation energies of charged states, and of those with a shallow or localised carrier.", "The remaining notes are on the crystal's structure and ground state.", "With spin–orbit coupling a gap in r²SCAN is usually too narrow, so it needn't be nearer the real one than the gap without."], "caution": "The crystal's structure or ground state is in some doubt; see the notes after the results.", "structure": {"cell": {"a": 10.216}, "sites": [["Bi", "24f", 0.0159, 0.1769, 0.3189], ["Ti", "2a", 0, 0, 0], ["O", "8c", 0.1932, 0.1932, 0.1932], ["O", "8c", 0.3967, 0.3967, 0.3967], ["O", "24f", 0.0125, 0.3667, 0.7479]], "relaxed_in": "r²SCAN", "starting_structure": "a calculated one from the Materials Project"}, "values": {"host_band_gap_eV": 3.53, "stable_charges": [1, -1], "transition_levels": [{"charges": "+1/-1", "above_valence_band_eV": 3.31, "below_conduction_band_eV": 0.22}], "formation_energy_with_fermi_level_at_valence_band_top_eV": {"+1": -1.9, "-1": 4.71}, "formation_energy_with_fermi_level_in_mid_gap_eV": -0.13, "growth_for_these_energies": {"favours_the_defect": "most", "chemical_potentials_from_elements_at_0_K_eV": {"F": -3.68, "O": -2.16}, "in_equilibrium_with": ["elemental Bi", "solid Bi₄Ti₃O₁₂ from the Materials Project", "solid BiOF from the Materials Project"]}}, "ground_state": {"method": "r²SCAN", "program": "our DFT code", "energy_above_hull_meV_per_atom": 0, "magnetic_order": "none"}, "notes_on_the_results": {"notes": ["Aligned by the mean electrostatic potential, HSE06's valence-band top lies 0.49 eV below r²SCAN's, and its conduction-band bottom 0.21 eV above r²SCAN's, whose gap is 2.83 eV with the supercell's settings. These values leave out spin–orbit coupling, which narrows the ground state's gap by 0.29 eV. Unless it is said below, a deep level stays put while those edges move, so its depth changes by that edge's shift.", "The level (+1/−1) takes more than one electron at once (negative U), and there the charge 0 lies 0.22 eV higher by a hydrogen-like estimate.", "At a charge of +1, it has 3 Bi at 2.45 Å and 3 O at 2.83 Å, where O had 3 Bi at 2.23 Å and 3 O at 2.81 Å. At a charge of −1, it has 7 O at 2.54 to 3.05 Å and 6 Bi at 2.63 to 2.72 Å, where O had 3 Bi at 2.23 Å and 3 O at 2.81 Å, and lies 1.3 Å off the site.", "F₂ and O₂ are taken as no richer than at 1000 K and 1 bar, and all else is at 0 K. With the Fermi level less than 1.90 eV above the valence-band top its energy is below zero, so it would form until it had pushed the Fermi level back.", "The remaining notes are on the crystal's structure and ground state.", "The ground state's band edges weren't searched for again with spin–orbit coupling, so its gap with that may be too wide.", "Without spin–orbit coupling, a wide gap in r²SCAN of an oxide of Bi is typically within about 10% of the measured edge of absorption."]}, "run_times": {"this_property": ["Our DFT code, r²SCAN single point (33 atoms, 5×5×5 k-mesh): 18 s on 16 vCPUs (AMD EPYC).", "Our DFT code, HSE06 single point with band energies (33 atoms, 3×3×3 k-mesh, bands at 2 k-points): 2.4 min on 16 vCPUs (AMD EPYC).", "Our DFT code, r²SCAN single point with band energies (33 atoms, 32 k-points, bands at 4 k-points): 29 s on 4 vCPUs (AMD EPYC).", "Our DFT code, r²SCAN DFPT Γ-point phonons, permittivity and Born charges with their ground state (33 atoms, 3×3×3 k-mesh, further k-points of its own for the field's response): 3.2 min on 16 vCPUs (AMD EPYC).", "pydefect, finite-size charge corrections, 15 runs: 2 to 4 s each on 4 vCPUs (AMD EPYC), summing to 43 s.", "Its runs, timed or not, include those on the perfect crystal, and any on an element, but not those behind its hull of competing phases."]}}